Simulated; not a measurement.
{"formula": "Ni2RhPt9", "space_group": "P4/mmm", "property": "electric field gradients and quadrupole couplings", "method": {"name": "r²SCAN", "program": "dft", "known_error": "In our tests on 74 crystals, none a known magnet or with a U, 83 quadrupole couplings lay typically 10% from the measured ones, but small ones can be far off, and in four salts with nearly degenerate d orbitals Fe's Mössbauer splittings were mostly 1.6 to 3 times too large."}, "notes": ["Spin–orbit coupling is left out, which can move the gradients at and beside Pt. In our tests it moved some heavy elements' by next to nothing, and Bi's in Bi₂Se₃ by over half.", "The gradients are those of the magnetic state, whose order, uneven filling of the orbitals or slight distortion can give a site a gradient or an asymmetry that the structure's symmetry forbids.", "The remaining notes are on the crystal's structure and ground state.", "The magnetic orders were compared without spin–orbit coupling, which is strong on Rh, and can change which is lowest.", "r²SCAN can give a metal moments that are too large, or that the real one lacks, and can choose the wrong order."], "caution": "Some of these results are doubtful; see the notes after them.", "structure": {"cell": {"a": 3.874, "c": 11.618}, "sites": [["Ni", "2g", 0, 0, 0.335], ["Rh", "1a", 0, 0, 0], ["Pt", "1c", 0.5, 0.5, 0], ["Pt", "2e", 0, 0.5, 0.5], ["Pt", "2h", 0.5, 0.5, 0.3357], ["Pt", "4i", 0, 0.5, 0.1708]], "relaxed_in": "r²SCAN", "starting_structure": "a calculated one from the Alexandria database"}, "values": {"sites": null}, "ground_state": {"method": "r²SCAN", "program": "dft", "energy_above_hull_meV_per_atom": 11, "magnetic_order": "ferromagnetic"}, "notes_on_the_results": {"notes": ["The gradients are for atoms at rest. Vzz is the tensor's principal value of largest size, in 10²¹ V/m², and η its asymmetry. A site's number counts its element's sites in the structure's order. None is given as a value, since a gradient at Pt didn't settle.", "The gradient at Pt1 didn't settle, since its Vzz of about −1.03 changes by 0.41 on a coarser mesh of k-points.", "At Pt2, Vzz = −5.26 at right angles to c and η = 0.02.", "At Pt3, Vzz = −4.96 along c and η = 0. A coarser mesh of k-points changes it by 6%.", "At Pt4, Vzz = +1.64 along c and η = 0.83. A coarser mesh of k-points changes it by 6%.", "By Löwdin's projections, Pt2's d orbitals hold 8.96 electrons, and dxy + dx²−y² − (dxz + dyz)/2 − dz² is +0.10, with z along the axis of Vzz; Pt3's d orbitals hold 8.94 electrons, and dxy + dx²−y² − (dxz + dyz)/2 − dz² is +0.08, with z along the axis of Vzz; Pt4's d orbitals hold 8.94 electrons, and dxy + dx²−y² − (dxz + dyz)/2 − dz² is −0.03, with z along the axis of Vzz. These counts move charge from anions to cations, so they compare only between sites with like neighbours, and to about 0.03 electron. A positive imbalance makes Vzz more positive, but uneven p orbitals, which aren't counted, often outweigh it.", "Vzz at other sites: Ni −3.01, Rh −0.94. Vzz at Rh is unsure, since it changes much with the k-points.", "At another element's site that isn't called unsure, a coarser mesh of k-points may change the gradient by up to a quarter, or by 0.04 × 10²¹ V/m² where it is small."]}, "run_times": {"this_property": ["r²SCAN single point with electric field gradients, 2 runs (12 atoms, spin-polarised, 800 eV cutoff): 1.8 min (486 k-points) and 3.7 min (1,152 k-points) on 16 vCPUs (Intel Xeon).", "r²SCAN single point (12 atoms, 648 k-points, spin-polarised): 1.8 min on 16 vCPUs (Intel Xeon).", "Together these used 1.9 vCPU-hours."]}}